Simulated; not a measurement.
{"formula": "Zr2Ni2Zn", "space_group": "P4/mbm", "property": "relaxed structure and formation energy", "method": {"name": "r²SCAN", "program": "dft", "known_error": "On alloys and other crystals with few anions or none in our tests, it missed measured formation enthalpies by 0.05 eV per atom and volumes by 1.5% on average. Its competing phases and elements may have used any of our builds. Put on one zero, their energies agreed within 0.13 meV per atom in nine of ten, but about one magnetic run in fifty ended in another state."}, "notes": ["A learned potential took the relaxation's first steps, and DFT finished it. No distortion of lower symmetry was looked for, except any that an order of spins or orbitals brings, so the crystal may be unstable against one.", "The hull is built from a list of measured and predicted phases of these elements, in the same method. Most of those were relaxed by a learned potential and then loosely by DFT, which in a few left the potential's cell as it was.", "In our tests the cohesive energies of 22 transition metals missed by 0.4 eV per atom on average, and a compound carries its elements' errors in proportion.", "The states at the Fermi level are averaged over about 0.1 eV.", "The formation energy is relative to ω-Zr (lower in r²SCAN than its usual form), ferromagnetic fcc Ni and hcp Zn.", "Our list of phases has no other structure of this formula, so none was compared."], "structure": {"cell": {"a": 6.995, "c": 3.275}, "sites": [["Zr", "4g", 0.1742, 0.6742, 0], ["Ni", "4h", 0.3742, 0.8742, 0.5], ["Zn", "2b", 0, 0, 0.5]], "relaxed_in": "r²SCAN", "before_relaxation": {"source": "a calculated one from the Open Quantum Materials Database", "space_group": "P4/mbm", "cell": {"a": 7.045, "c": 3.298}, "sites": [["Zr", "4g", 0.1742, 0.6742, 0], ["Ni", "4h", 0.3746, 0.8746, 0.5], ["Zn", "2b", 0, 0, 0.5]]}}, "values": {"formation_energy_eV_per_atom": -0.44, "energy_above_hull_meV_per_atom": 11, "cohesive_energy_eV_per_atom": 4.87, "band_gap_eV": 0.0, "states_at_fermi_level_per_eV_per_atom": 0.77, "unenhanced_sommerfeld_coefficient_mJ_per_K2_per_mol_of_atoms": 1.81, "density_g_per_cm3": 7.57, "volume_Å3_per_atom": 16.02, "magnetic_order": "none", "dimensions_of_bonding": 3, "is_polar": false, "nearest_neighbours_Å": {"Ni–Ni": 2.49, "Zr–Ni": 2.57, "Ni–Zn": 2.76}, "neighbours": {"Zr": "6 Ni (2 at 2.57 and 4 at 2.68 Å), 4 Zn at 3.06 Å and 2 Zr at 3.27 Å", "Ni": "1 Ni at 2.49 Å, 6 Zr (2 at 2.57 and 4 at 2.68 Å) and 2 Zn at 2.76 Å", "Zn": "4 Ni at 2.76 Å, 8 Zr at 3.06 Å and 2 Zn at 3.27 Å"}, "lowest_mixture_of_other_formulas": [{"formula": "ZrNiZn", "space_group": "P-62m", "share_of_atoms": 0.6, "formation_energy_eV_per_atom": -0.448, "structure_is_from": "OQMD"}, {"formula": "ZrNi", "space_group": "Cmcm", "share_of_atoms": 0.4, "formation_energy_eV_per_atom": -0.456, "structure_is_from": "the Materials Project"}], "energy_above_that_mixture_meV_per_atom": 11}, "notes_on_the_results": {"notes": ["The relaxed crystal is itself among the listed phases, one from OQMD.", "No lower state came from starting with parallel or opposed spins."]}, "run_times": {"relaxation_and_ground_state": ["The learned potential PET-OMat, first guess at the structure, which DFT may not use (10 atoms): 8 s on 4 vCPUs (Intel Xeon).", "r²SCAN single point, 10 runs: from 9 s (10 atoms, 192 k-points, light settings) to 25 s (20 atoms, 96 k-points, spin-polarised, light settings) on 4 vCPUs (AMD EPYC), summing to 3.0 min.", "r²SCAN single point (20 atoms, 96 k-points, spin-polarised, light settings): 14 s on 16 vCPUs (AMD EPYC).", "r²SCAN relaxation (10 atoms, 224 k-points, 5 steps): 18 s on 4 vCPUs (AMD EPYC).", "r²SCAN single point with band energies (10 atoms, 256 k-points, bands at 158 k-points): 9 s on 16 vCPUs (AMD EPYC).", "Together these used 20 vCPU-minutes."]}}